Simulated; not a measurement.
{"formula": "Ti4NbNi", "space_group": "P4/mmm", "property": "magnetic ground state among collinear orders", "method": {"name": "r²SCAN", "program": "dft", "known_error": "On metals of V to Ni other than oxides and halides in our tests, it told rightly whether a magnet has a net moment or is an antiferromagnet in 82 of 96, made strong magnets' net moments 14% too large on average, and gave moments to 13 of 22 that have no magnetic order. Its competing phases and elements may have used any of our builds. Put on one zero, their energies agreed within 0.13 meV per atom in nine of ten, but about one magnetic run in fifty ended in another state."}, "notes": ["The moments are spins alone, and a site's is that within a sphere whose radius is about 0.4 of its atom's shortest bond.", "A label such as Ti2 counts that element's sites, in the structure's order.", "Plain r²SCAN's moments in the antiferromagnetic metals that we tested were about right where the measured ones are large, but 1 to 2 μB too high where those are about 2 μB or less. Plain r²SCAN also gives moments, small or large, to many metals that have no magnetic order."], "caution": "Some of these results are doubtful; see the notes after them.", "structure": {"cell": {"a": 2.947, "c": 11.092}, "sites": [["Ti", "2g", 0, 0, 0.3599], ["Ti", "2h", 0.5, 0.5, 0.1904], ["Nb", "1a", 0, 0, 0], ["Ni", "1d", 0.5, 0.5, 0.5]], "relaxed_in": "r²SCAN", "starting_structure": "a calculated one from the Alexandria database"}, "values": {"magnetic_order": "antiferromagnetic", "kind_of_order_is_decided_in_this_method": false, "net_moment_μB_per_formula_unit": 0.0, "site_moments_μB": {"Ti2": [0.11, -0.11], "Ni": [0.24, -0.24]}, "list_of_orders": [{"order": "the ground state's order (spins opposed in all of the Ni–Ni pairs at 2.93 Å)", "energy_meV_per_magnetic_atom": -3.0}, {"order": "no moments", "energy_meV_per_magnetic_atom": 0}]}, "ground_state": {"method": "r²SCAN", "program": "dft", "energy_above_hull_meV_per_atom": 63}, "notes_on_the_results": {"notes": ["By their coarse meshes of k-points, the list's energies can be several meV off.", "The magnetic order is undecided, since the lowest states are too close to rank with confidence. The values are for one of them. Spins are opposed in all of the Ni–Ni pairs at 2.95 Å and in none at 4.17 Å. The spins form alternating (111) layers, 2.0 Å apart. DFT often gives a metal weak moments that the real one lacks, so this one's may not be real.", "This is the lowest state found from 13 collinear starts. The list's distances and energies, per Ni, are from rougher runs with fewer k-points, on the structure to which parallel spins first relaxed. With the two compared states relaxed and with the full k-points, this state lies 3.5 meV per Ni below the state without moments."]}}